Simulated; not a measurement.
{"series": "Permittivity and gap: rutile TiO₂ with n times 1 In for Ti and 1 Ta for Ti, in the lowest arrangement found, stress-free", "what_changes": "the share", "about": "These values are gathered from the members' own records, and the series may have further members that aren't given here. A pair of members is compared in the methods that have both. The methods disagree on it if two put it in opposite orders, each by more than any stated margin, and it's otherwise too close to tell if one is within that margin. Signs are counted likewise. A percentage is null where the mean size is within the margin. Agreement between methods doesn't show that they're right.", "quantities": [{"quantity": "1000 over the mean static permittivity", "methods_and_checks": [{"for": ["n = 0"], "about": "DFT in VASP at 0 K, in small ordered cells, from structures that the learned potential PET-MAD proposed. Each functional has its own relaxations. A ferroelectric cell's permittivity is that of one frozen domain. So a dopant or strain that makes it more polar can lower it here, and yet raise it at room temperature, by bringing the Curie point nearer. No such permittivity has a check against measurements. Of the checks against measurements that bear on such cells, r²SCAN+rVV10 passed 1 and missed 2, as the members' records say. Undoped rutile TiO₂ is much too soft here. Its permittivity in r²SCAN+rVV10 is about 270 along a and 440 along c, against a measured 90 and 167 at room temperature, and 115 and 251 at 4 K (Samara and Peercy). So it probably turns polar too readily with strain or dopants. In PBEsol even the stress-free crystal distorts, by its vibration at (½, ½, ¼), which the real one doesn't."}, {"for": ["n = 1 in 16 formula units, Ti₁₄InTaO₃₂", "n = 1 in 8 formula units, Ti₆InTaO₁₆", "n = 2 in 8 formula units, Ti₄In₂Ta₂O₁₆", "n = 4 in 8 formula units, In₄Ta₄O₁₆"], "about": "DFT in VASP at 0 K, in small ordered cells, from structures that the learned potential PET-MAD proposed. Each functional has its own relaxations. A ferroelectric cell's permittivity is that of one frozen domain. So a dopant or strain that makes it more polar can lower it here, and yet raise it at room temperature, by bringing the Curie point nearer. No such permittivity has a check against measurements. Of the checks against measurements that bear on such cells, r²SCAN+rVV10 passed 1 and missed 3, as the members' records say. It missed the check of changes with doping and alloying. A doped cell is one arrangement in one shape of cell, either of which can decide the sign of a change. Undoped rutile TiO₂ is much too soft here. Its permittivity in r²SCAN+rVV10 is about 270 along a and 440 along c, against a measured 90 and 167 at room temperature, and 115 and 251 at 4 K (Samara and Peercy). So it probably turns polar too readily with strain or dopants. In PBEsol even the stress-free crystal distorts, by its vibration at (½, ½, ¼), which the real one doesn't."}], "members": [{"member": "n = 0", "note": "Its own record lists a doubt.", "PBEsol": 2.1, "LDA": 4.1}, {"member": "n = 1 in 16 formula units, Ti₁₄InTaO₃₂", "note": "By formal charges, its ions' shifts give a polarisation in µC/cm² of 4.3 in r²SCAN+rVV10, 10.3 in PBEsol and 1.6 in the LDA. Its own record lists a doubt.", "PBEsol": 3.7, "LDA": 2.0}, {"member": "n = 1 in 8 formula units, Ti₆InTaO₁₆", "note": "As the cell repeats, its added In and Ta atoms form endless rows of sites under 4.7 Å apart. By formal charges, its ions' shifts give a polarisation in µC/cm² of 4.1 in r²SCAN+rVV10, 6 in PBEsol and 4 in the LDA. Its own record lists a doubt.", "PBEsol": 6.1, "LDA": 4.3}, {"member": "n = 2 in 8 formula units, Ti₄In₂Ta₂O₁₆", "note": "As the cell repeats, its added Ta and In atoms form endless sheets of sites under 4.7 Å apart. By formal charges, its ions' shifts give a polarisation in µC/cm² of 9.4 in r²SCAN+rVV10, 8.7 in PBEsol and 9.5 in the LDA.", "PBEsol": 10.2, "LDA": 10.9}, {"member": "n = 4 in 8 formula units, In₄Ta₄O₁₆", "note": "As the cell repeats, its added In and Ta atoms form an endless network of sites under 4.7 Å apart.", "PBEsol": 33.8, "LDA": 36.4}], "agreement": {"margin": 0.5, "all methods": {"on_each_member's_sign": {"agree": 5, "disagree": 0}, "on_each_pair's_order": {"agree": 7, "disagree": 2, "too_close_to_tell": 1}}}}, {"quantity": "the permittivity between fields of ±1 MV/cm along the most polarisable axis", "methods_and_checks": [{"for": ["n = 0"], "about": "DFT in VASP at 0 K, in small ordered cells, from structures that the learned potential PET-MAD proposed. Each functional has its own relaxations. Of the checks against measurements that bear on such cells, r²SCAN+rVV10 passed none and missed 1, as the members' records say."}, {"for": ["n = 1 in 16 formula units, Ti₁₄InTaO₃₂", "n = 1 in 8 formula units, Ti₆InTaO₁₆", "n = 2 in 8 formula units, Ti₄In₂Ta₂O₁₆", "n = 4 in 8 formula units, In₄Ta₄O₁₆"], "about": "DFT in VASP at 0 K, in small ordered cells, from structures that the learned potential PET-MAD proposed. Each functional has its own relaxations. Of the checks against measurements that bear on such cells, r²SCAN+rVV10 passed none and missed 1, as the members' records say. A doped cell is one arrangement in one shape of cell, either of which can decide the sign of a change."}], "members": [{"member": "n = 0", "note": "Its own record lists a doubt.", "PBEsol": 415.0, "LDA": 272.0}, {"member": "n = 1 in 16 formula units, Ti₁₄InTaO₃₂", "note": "Its own record lists a doubt.", "PBEsol": 241.0, "LDA": 168.0}, {"member": "n = 1 in 8 formula units, Ti₆InTaO₁₆", "note": "As the cell repeats, its added In and Ta atoms form endless rows of sites under 4.7 Å apart. The field switches it in PBEsol and the LDA. Its own record lists a doubt.", "PBEsol": 207.0, "LDA": 211.0}, {"member": "n = 2 in 8 formula units, Ti₄In₂Ta₂O₁₆", "note": "As the cell repeats, its added Ta and In atoms form endless sheets of sites under 4.7 Å apart.", "PBEsol": 89.3, "LDA": 90.1}, {"member": "n = 4 in 8 formula units, In₄Ta₄O₁₆", "note": "As the cell repeats, its added In and Ta atoms form an endless network of sites under 4.7 Å apart.", "PBEsol": 33.5, "LDA": 30.8}], "agreement": {"margin": 8.2, "all methods": {"on_each_member's_sign": {"agree": 5, "disagree": 0}, "on_each_pair's_order": {"agree": 9, "disagree": 1}}}}, {"quantity": "the gap, in eV", "methods_and_checks": [{"for": ["n = 0"], "about": "DFT in VASP at 0 K, in small ordered cells, from structures that the learned potential PET-MAD proposed. Each functional has its own relaxations, but for the hybrids and any G₀W₀, which are on the r²SCAN+rVV10 structures. Of the checks against measurements that bear on such cells, HSE06 passed 1 and missed none, as the members' records say."}, {"for": ["n = 1 in 16 formula units, Ti₁₄InTaO₃₂", "n = 1 in 8 formula units, Ti₆InTaO₁₆", "n = 2 in 8 formula units, Ti₄In₂Ta₂O₁₆", "n = 4 in 8 formula units, In₄Ta₄O₁₆"], "about": "DFT in VASP at 0 K, in small ordered cells, from structures that the learned potential PET-MAD proposed. Each functional has its own relaxations, but for the hybrids and any G₀W₀, which are on the r²SCAN+rVV10 structures. Of the checks against measurements that bear on such cells, HSE06 passed 1 and missed none, as the members' records say. A doped cell is one arrangement in one shape of cell, either of which can decide the sign of a change."}], "members": [{"member": "n = 0", "note": "Its own record lists a doubt.", "PBEsol": 1.87, "LDA": 1.84, "HSE06": 3.4, "dielectric-dependent hybrid": 3.0, "G₀W₀": 3.56}, {"member": "n = 1 in 16 formula units, Ti₁₄InTaO₃₂", "note": "Its own record lists a doubt.", "PBEsol": 1.92, "LDA": 1.82, "HSE06": 3.4, "dielectric-dependent hybrid": 3.08}, {"member": "n = 1 in 8 formula units, Ti₆InTaO₁₆", "note": "As the cell repeats, its added In and Ta atoms form endless rows of sites under 4.7 Å apart. Its own record lists a doubt.", "PBEsol": 2.05, "LDA": 2.0, "HSE06": 3.59, "dielectric-dependent hybrid": 3.34}, {"member": "n = 2 in 8 formula units, Ti₄In₂Ta₂O₁₆", "note": "As the cell repeats, its added Ta and In atoms form endless sheets of sites under 4.7 Å apart.", "PBEsol": 2.23, "LDA": 2.13, "HSE06": 3.86, "dielectric-dependent hybrid": 3.74}, {"member": "n = 4 in 8 formula units, In₄Ta₄O₁₆", "note": "As the cell repeats, its added In and Ta atoms form an endless network of sites under 4.7 Å apart.", "PBEsol": 2.51, "LDA": 2.51, "HSE06": 4.23, "dielectric-dependent hybrid": 4.41}], "agreement": {"margin": 0.02, "all methods": {"on_each_member's_sign": {"agree": 5, "disagree": 0}, "on_each_pair's_order": {"agree": 9, "disagree": 0, "too_close_to_tell": 1}}}}]}